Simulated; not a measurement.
{"formula": "Ce15B8N25", "space_group": "R-3c", "property": "magnetic order and moments", "units": {"net spin moment": "μB per formula unit", "spin moment of Ce": "μB"}, "notes": ["An atom's calculated moment is the spin within a sphere whose radius is about 0.4 of its shortest bond. That isn't what is measured: in an ionic crystal it leaves out part of the ion's spin, a tenth in one test. So no difference from a measured moment is worked out.", "A ground state's magnetic order is among collinear orders.", "A ground state's net spin moment is of the spins alone.", "A ground state's spin moment of Ce is of the spin within an atomic sphere.", "A hybrid's magnetic order is among a few collinear orders from r²SCAN's search.", "The starting structure is a measured one from the Crystallography Open Database, with 96 atoms in the primitive cell.", "Each ground state has the lowest of a few collinear magnetic orders, which needn't be the real crystal's.", "A method without structure_from relaxed the crystal itself. Its time sums all of its runs on this crystal, with any search of magnetic orders. A method with structure_from starts from that ground state, whose runs its time leaves out, and so does one with relaxed_again_from, which then relaxes the crystal by its own method. Runs on elements and free atoms, which many crystals share, are mostly left out too. Machines differ, so like runs' times can differ severalfold. K-points are counted before symmetry."], "calculated": {"the local density approximation": [{"method": "LDA", "program": "our DFT code", "values": {"magnetic order": "none", "net spin moment": 0.0, "spin moment of Ce": 0.0}, "vCPU_hours": 9.7, "longest_run": "Our DFT code, LDA relaxation (96 atoms, 50 k-points, 7 steps): 11 min on 16 vCPUs (Intel Xeon)"}], "GGAs": [{"method": "BLYP", "program": "our DFT code", "qualified_as": {"magnetic order": "undecided"}, "values": {"magnetic order": "ferromagnetic", "net spin moment": 8.84, "spin moment of Ce": 0.56}, "vCPU_hours": 3653, "longest_run": "Our DFT code, BLYP relaxation (96 atoms, 32 k-points, spin-polarised, 10 steps): 15 h on 32 vCPUs (AMD EPYC)"}, {"method": "PBE", "program": "our DFT code", "qualified_as": {"magnetic order": "undecided"}, "values": {"magnetic order": "ferromagnetic", "net spin moment": 3.14, "spin moment of Ce": 0.33}, "vCPU_hours": 178, "longest_run": "Our DFT code, PBE single point (96 atoms, 32 k-points, spin-polarised, light settings): 65 min on 32 vCPUs (AMD EPYC)"}, {"method": "PBEsol", "program": "our DFT code", "values": {"magnetic order": "none", "net spin moment": 0.0, "spin moment of Ce": 0.0}, "vCPU_hours": 20, "longest_run": "Our DFT code, PBEsol relaxation (96 atoms, 50 k-points, spin-polarised, 7 steps): 31 min on 16 vCPUs (AMD EPYC)"}, {"method": "PBEsol", "program": "VASP 6.6.1", "values": {"magnetic order": "none", "net spin moment": 0.0, "spin moment of Ce": 0.0}}, {"method": "revPBE", "program": "our DFT code", "qualified_as": {"magnetic order": "undecided"}, "values": {"magnetic order": "ferromagnetic", "net spin moment": 5.41, "spin moment of Ce": 0.42}, "vCPU_hours": 95, "longest_run": "Our DFT code, revPBE relaxation (96 atoms, 50 k-points, spin-polarised, 7 steps): 1.8 h on 16 vCPUs (Intel Xeon)"}, {"method": "RPBE", "program": "our DFT code", "qualified_as": {"magnetic order": "undecided"}, "values": {"magnetic order": "ferromagnetic", "net spin moment": 6.89, "spin moment of Ce": 0.46}, "vCPU_hours": 2269, "longest_run": "Our DFT code, RPBE relaxation (96 atoms, 50 k-points, spin-polarised, 7 steps): 15 h on 16 vCPUs (Intel Xeon)"}], "GGAs with dispersion forces": [{"method": "PBE+D3", "program": "our DFT code", "qualified_as": {"magnetic order": "undecided"}, "values": {"magnetic order": "ferromagnetic", "net spin moment": 0.82, "spin moment of Ce": 0.09}, "vCPU_hours": 46, "longest_run": "Our DFT code, PBE+D3 relaxation (96 atoms, 50 k-points, spin-polarised, 8 steps): 82 min on 16 vCPUs (Intel Xeon)"}, {"method": "revPBE+D3", "program": "our DFT code", "qualified_as": {"magnetic order": "undecided"}, "values": {"magnetic order": "ferromagnetic", "net spin moment": 0.81, "spin moment of Ce": 0.09}, "vCPU_hours": 40, "longest_run": "Our DFT code, revPBE+D3 relaxation (96 atoms, 50 k-points, spin-polarised, 8 steps): 43 min on 16 vCPUs (Intel Xeon)"}], "meta-GGAs": [{"method": "r²SCAN", "program": "our DFT code", "qualified_as": {"magnetic order": "undecided"}, "values": {"magnetic order": "ferromagnetic", "net spin moment": 9.0, "spin moment of Ce": 0.61}, "vCPU_hours": 4516, "longest_run": "Our DFT code, r²SCAN relaxation (96 atoms, 50 k-points, spin-polarised, 12 steps): 8.9 h on 32 vCPUs (AMD EPYC)"}, {"method": "r²SCAN+D3", "program": "our DFT code", "qualified_as": {"magnetic order": "undecided"}, "values": {"magnetic order": "ferromagnetic", "net spin moment": 9.0, "spin moment of Ce": 0.59}, "vCPU_hours": 4198, "longest_run": "Our DFT code, r²SCAN+D3 relaxation (96 atoms, 50 k-points, spin-polarised, 9 steps): 12 h on 32 vCPUs (Intel Xeon)"}, {"method": "r²SCAN+D4", "program": "our DFT code", "qualified_as": {"magnetic order": "undecided"}, "values": {"magnetic order": "ferromagnetic", "net spin moment": 9.0, "spin moment of Ce": 0.6}, "vCPU_hours": 4114, "longest_run": "Our DFT code, r²SCAN+D4 single point (96 atoms, 108 k-points, spin-polarised): 5.6 h on 32 vCPUs (Intel Xeon)"}, {"method": "r²SCAN+rVV10", "program": "our DFT code", "qualified_as": {"magnetic order": "undecided"}, "values": {"magnetic order": "ferrimagnetic", "net spin moment": 5.0, "spin moment of Ce": 0.56}, "vCPU_hours": 4280, "longest_run": "Our DFT code, r²SCAN+rVV10 relaxation (96 atoms, 50 k-points, spin-polarised, 11 steps): 11 h on 32 vCPUs (AMD EPYC)"}], "hybrid functionals": [{"method": "B3LYP", "program": "Our DFT code and perhaps", "qualified_as": {"magnetic order": "its energy against the other sort of order wasn't established"}, "values": {"magnetic order": "ferromagnetic", "net spin moment": 9.0, "spin moment of Ce": 0.94}, "vCPU_hours": 20432, "longest_run": "Our DFT code, B3LYP single point, unfinished (96 atoms, 4 k-points, spin-polarised): 10 h on 32 vCPUs (Intel Xeon)"}, {"method": "HSE06", "program": "Our DFT code and perhaps", "qualified_as": {"magnetic order": "its energy against the other sort of order wasn't established"}, "values": {"magnetic order": "ferromagnetic", "net spin moment": 9.0, "spin moment of Ce": 0.93}, "vCPU_hours": 20737, "longest_run": "Our DFT code, HSE06 single point, unfinished (96 atoms, 4 k-points, spin-polarised): 10 h on 32 vCPUs (AMD EPYC)"}, {"method": "HSE06+D3", "program": "Our DFT code and perhaps", "qualified_as": {"magnetic order": "undecided"}, "values": {"magnetic order": "ferromagnetic", "net spin moment": 9.0, "spin moment of Ce": 0.92}, "vCPU_hours": 15479, "longest_run": "Our DFT code, r²SCAN+rVV10 relaxation (96 atoms, 50 k-points, spin-polarised, 11 steps): 11 h on 32 vCPUs (AMD EPYC)"}, {"method": "HSEsol", "program": "Our DFT code and perhaps", "qualified_as": {"magnetic order": "its energy against the other sort of order wasn't established"}, "values": {"magnetic order": "ferromagnetic", "net spin moment": 9.0, "spin moment of Ce": 0.92}, "vCPU_hours": 20573, "longest_run": "Our DFT code, HSEsol single point, unfinished (96 atoms, 4 k-points, spin-polarised): 10 h on 32 vCPUs (AMD EPYC)"}, {"method": "PBE0", "program": "Our DFT code and perhaps", "qualified_as": {"magnetic order": "its energy against the other sort of order wasn't established"}, "values": {"magnetic order": "ferromagnetic", "net spin moment": 9.0, "spin moment of Ce": 0.93}, "vCPU_hours": 20016, "longest_run": "Our DFT code, PBE0 single point, unfinished (96 atoms, 4 k-points, spin-polarised): 10 h on 32 vCPUs (Intel Xeon)"}, {"method": "r²SCANh", "program": "our DFT code", "qualified_as": {"magnetic order": "its energy against the other sort of order wasn't established"}, "values": {"magnetic order": "ferromagnetic", "net spin moment": 9.0, "spin moment of Ce": 0.78}, "vCPU_hours": 19151, "longest_run": "Our DFT code, r²SCAN relaxation (96 atoms, 50 k-points, spin-polarised, 12 steps): 8.9 h on 32 vCPUs (AMD EPYC)"}]}, "without_a_value": [{"methods": ["r²SCAN0 in our DFT code", "AM05 in VASP", "BEEF-vdW in VASP", "vdW-DF2 in VASP", "rev-vdW-DF2 in VASP", "optB86b-vdW in VASP", "optB88-vdW in VASP", "vdW-DF-cx in VASP", "vdW-DF3-opt2 in VASP", "rVV10 in VASP", "LAK in VASP", "r²SCAN in VASP", "PBE in VASP", "SCAN in VASP", "revTPSS in VASP", "MS2 in VASP", "r²SCAN-L in VASP"], "why": "It gave no result. It was stopped before it finished."}, {"methods": ["r²SCAN in ABINIT"], "why": "Our set-up doesn't run it."}, {"methods": ["OFR2 in VASP"], "why": "Our set-up doesn't run it."}, {"methods": ["linear response for U and V", "linear response for U and V in r²SCAN"], "why": "Our set-up doesn't run it: Linear response is set up here to give a U to the d shells of Sc to Cu, Y to Ag and Hf to Au, and this crystal has none of those."}]}